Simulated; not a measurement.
{"material": "amorphous Ta₆₀Ti₄₀ oxide", "nominal_atomic_percent": {"O": 69.7, "Ta": 18.18, "Ti": 12.12}, "how_its_cells_were_made": "The learned potential PET-MAD-S 1.6 cooled 6 melts of about 99 atoms (starting temperature 3900 to 4400 K) at 86 to 96 K/ps, with its pressure corrected to DFT's, to 45% of their starting temperature, and then to 300 K in a few ps. VASP, in r²SCAN+rVV10 without spin, then relaxed each glass's atoms and volume at 0 K. Springs kept the hot anions from pairing. So fast a quench leaves more disorder than a real glass has, and the composition may really crystallise or unmix.", "cell": "Number 5 of 6. One cell's values scatter about the glass's.", "atoms_in_the_cell": {"O": 69, "Ta": 18, "Ti": 12}, "structure": {"method": "A learned potential's quench, last relaxed in r²SCAN+rVV10 by our DFT code.", "cubic_cell_side_angstrom": 10.637, "positions_angstrom": {"O": [[6.37, 8.22, 4.34], [0.86, 10.33, 10.52], [6.37, 5.28, 1.21], [8.01, 4.14, 0.01], [9.5, 4.17, 6.93], [10.18, 8.01, 7.27], [9.09, 6.03, 8.76], [8.54, 9.84, 5.75], [6.4, 9.88, 9.71], [0.4, 9.83, 5.71], [10.26, 3.23, 9.45], [0.81, 5.7, 9.68], [5.74, 3.7, 6.08], [7.06, 5.34, 3.5], [1.72, 6.5, 6.48], [7.18, 8.58, 7.42], [4.5, 6.54, 2.82], [3.43, 4.58, 7.42], [7.68, 2.68, 8.24], [6.7, 0.49, 6.93], [3.81, 8.91, 9.36], [6.38, 2.03, 0.1], [6.19, 7.38, 9.97], [2.11, 4.66, 1.54], [0.64, 6.77, 2.61], [4.56, 5.33, 10.29], [1.45, 9.01, 1.93], [3.93, 1.39, 9.56], [4.96, 9.23, 6.66], [4.76, 6.86, 7.88], [4.32, 5.81, 5.46], [2.34, 5.73, 3.85], [5.45, 10.58, 4.61], [5.11, 3.32, 8.56], [8.4, 0.51, 3.29], [1.06, 2.02, 0.59], [1.34, 2.92, 3.04], [7.81, 2.51, 5.55], [9.63, 0.23, 8.33], [10.46, 1.82, 5.11], [6.14, 8.27, 1.56], [0.31, 7.87, 0.17], [3.42, 3.38, 4.25], [2.02, 2.99, 6.52], [3.24, 10.26, 0.7], [1.52, 1.5, 8.49], [6.76, 5.01, 8.72], [9.82, 8.79, 3.6], [0.76, 4.33, 4.98], [8.85, 8.49, 9.4], [8.61, 9.44, 1.25], [2.66, 9.8, 6.95], [9.39, 4.55, 3.68], [6.73, 6.08, 6.18], [5.98, 0.27, 1.8], [10.19, 4.5, 1.42], [2.18, 8.22, 4.69], [3.88, 9.06, 2.99], [8.75, 6.71, 1.68], [3.14, 7.39, 0.86], [7.78, 2.92, 2.3], [1.49, 8.23, 8.68], [9.14, 1.23, 0.35], [2.47, 3.64, 9.65], [2.62, 0.74, 4.78], [4.55, 3.17, 1.08], [3.27, 1.47, 2.15], [4.31, 1.53, 6.91], [0.43, 0.44, 3.02]], "Ta": [[4.61, 1.24, 0.6], [9.38, 3.36, 5.28], [5.92, 6.34, 4.54], [3.1, 2.68, 8.19], [8.73, 4.2, 8.73], [0.01, 1.24, 9.57], [5.37, 8.51, 8.42], [5.04, 6.7, 0.89], [7.83, 1.16, 1.65], [0.69, 4.85, 3.06], [1.6, 0.52, 1.62], [5.32, 5.09, 7.31], [8.23, 4.78, 1.95], [1.42, 8.49, 6.54], [6.0, 3.97, 10.3], [2.2, 8.77, 10.44], [2.55, 7.54, 3.03], [9.94, 8.16, 1.85]], "Ti": [[10.42, 7.21, 9.1], [3.91, 0.09, 5.92], [7.38, 8.74, 10.6], [3.18, 3.36, 2.49], [1.75, 2.29, 4.85], [8.91, 9.31, 7.61], [9.88, 10.44, 4.41], [2.47, 5.06, 5.78], [6.41, 2.25, 7.0], [6.68, 9.68, 5.83], [1.03, 4.23, 10.59], [5.55, 9.44, 3.03]]}}, "density": {"method": "The volume that VASP's r²SCAN+rVV10 gave after the learned potential's quench.", "known_error": "It was 4% from the measured density (root mean square) in 45 oxide glasses and dense films.", "g_per_cm3": 6.81}, "thermal_conductivity": {"method": "Calculated by the harmonic theory of Allen and Feldman, in r²SCAN+rVV10 without spin, by our plane-wave PAW DFT code. That relaxed the cell's atoms again at its volume, to 0.003 eV/Å, and found its force constants by perturbation theory, at 500 eV and Γ. They were interpolated to 4×4×4 wavevectors, with the long-ranged forces of the Born charges. A mode's diffusivity sums its couplings to the others by the heat flux, and we gave that sum's delta function a Gaussian's standard deviation of 1.2 meV, which is four spacings of the lower half of the modes. The modes have Bose–Einstein statistics, and the structure is frozen at every temperature. Anharmonicity, the long free paths of sound waves, any electrons' heat and a film's interfaces are left out.", "known_error": "It usually reads low, and it failed its check on films. For about 55 bulk oxide glasses at room temperature, it gave a median 0.8 of the measured value, and 0.65 to 1.1 for eight in ten. About a quarter of those were measured as diffusivities, which we multiplied by our own heat capacities. For 19 oxide and nitride films the median was 0.8 too, but that range was 0.5 to 1.6, and it predicted the changes between one laboratory's films no better than assuming none. In–Zn and In–Ga–Zn oxides read 0.45 to 0.75, and no oxide of Hf or Zr could be checked. Other temperatures are nearly unchecked, and the cold values can be much lower still, as Si₃N₄'s was at 100 K.", "at_300_k_w_per_m_k": 0.896, "along_x_y_and_z_at_300_k_w_per_m_k": [0.912, 0.86, 0.915], "by_temperature_w_per_m_k": {"100 K": 0.412, "150 K": 0.591, "200 K": 0.725, "250 K": 0.823, "300 K": 0.896, "400 K": 0.99, "500 K": 1.04, "600 K": 1.08}}, "dielectric_response": {"method": "Perturbation theory in r²SCAN+rVV10 by our DFT code, on a shifted 2×2×2 mesh, with the ions' part from the harmonic modes at Γ. One soft mode can dominate that part in a cell.", "known_error": "These weren't themselves checked against measurements. In 356 oxide cells both constants were a median 2% above those of a method in VASP, whose static constant erred by about 25% against measured oxides. That one was 1.6 to 1.8 times too high for five of nine films with much La or Zr, and only 0.4 to 0.6 of the four highest measured constants, those of Nb₂O₅, SrTa₂O₆, LaLuO₃ and a bismuth borate.", "electronic_dielectric_constant": 5.07, "static_dielectric_constant": 25.2, "mean_born_charges_e": {"O": -2.59, "Ta": 6.39, "Ti": 5.31}}, "run_times": ["r²SCAN+rVV10 relaxation, perturbation theory with a field and Allen–Feldman sums in our DFT code (99 atoms): 496 s on 16 vCPUs (AMD EPYC)."]}